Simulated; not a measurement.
{"formula": "TiO2", "space_group": "P2_1/c", "property": "Seebeck coefficient against doping and temperature", "of": {"carriers": "electrons"}, "method": {"name": "Boltzmann equation at a constant relaxation time, on HSE06's bands with spin–orbit coupling, as our own script fitted them to its levels and r²SCAN's", "program": "The DFT code and BoltzTraP2 26.3.1"}, "notes": ["BoltzTraP2 interpolated the bands from 464 k-points that symmetry leaves distinct, and misses further points near the edges by about 1 meV.", "Each mass is that of one parabolic band with as many electrons and the same conductivity or Seebeck coefficient.", "The values without an axis are for grains of all orientations side by side. In so low a symmetry the axes are the conductivity's principal ones, which are found anew at each doping and temperature.", "While one sign of carrier conducts, the coefficient depends on how the relaxation time changes with energy, and not on its length. The second set of values has scattering in proportion to the density of states, which in doped crystals missed measurements by more, nearly always falling short, and sometimes had the wrong sign.", "Doping only moves the Fermi level in the static crystal's bands, which is crude at 10²¹ per cm³. Phonon drag and polarons are left out, and whether the crystal can be so doped or so heated isn't calculated.", "The remaining notes are on the crystal's structure and ground state.", "The gap in r²SCAN is typically 20 to 30% too narrow, by our tests."], "caution": "Some of these results are doubtful; see the notes after them.", "structure": {"cell": {"a": 4.804, "b": 4.866, "c": 5.04, "beta": 99.87}, "sites": [["Ti", "4e", 0.223, 0.0545, 0.2855], ["O", "4e", 0.0537, 0.742, 0.5366], ["O", "4e", 0.4365, 0.1777, 0.6477]], "relaxed_in": "r²SCAN", "starting_structure": "a calculated one from the Materials Project"}, "values": {"net_doping_per_cm3": [1e+18, 1e+19, 1e+20, 1e+21], "seebeck_coefficient_microvolt_per_K": {"300 K": [-718, -520, -327, -157], "600 K": [-814, -616, -418, -225], "900 K": [-853, -654, -456, -259]}, "seebeck_coefficient_with_scattering_by_density_of_states_microvolt_per_K": {"300 K": [-621, -423, -236, -112], "600 K": [-750, -552, -356, -176], "900 K": [-804, -605, -408, -215]}, "seebeck_coefficient_by_axis_microvolt_per_K": {"best conducting": {"300 K": [-715, -518, -324, -152], "600 K": [-807, -609, -411, -218], "900 K": [-846, -647, -449, -252]}, "second": {"300 K": [-707, -509, -317, -150], "600 K": [-807, -608, -411, -220], "900 K": [-848, -650, -451, -255]}, "third": {"300 K": [-774, -576, -381, -198], "600 K": [-852, -654, -456, -257], "900 K": [-882, -684, -485, -286]}}, "conductivity_over_relaxation_time_1e18_per_ohm_m_s": {"300 K": [0.0088, 0.088, 0.87, 8.0], "600 K": [0.0079, 0.079, 0.79, 7.7], "900 K": [0.0071, 0.071, 0.7, 6.9]}, "conductivity_over_relaxation_time_by_axis_1e18_per_ohm_m_s": {"best conducting": {"300 K": [0.014, 0.14, 1.4, 13], "600 K": [0.012, 0.12, 1.2, 12], "900 K": [0.01, 0.1, 1.0, 10]}, "second": {"300 K": [0.0098, 0.098, 0.96, 8.4], "600 K": [0.0082, 0.082, 0.81, 7.8], "900 K": [0.0071, 0.071, 0.71, 6.9]}, "third": {"300 K": [0.0027, 0.027, 0.27, 3.0], "600 K": [0.0035, 0.035, 0.36, 3.7], "900 K": [0.0037, 0.037, 0.37, 3.7]}}, "fermi_level_above_the_conduction_band_bottom_eV": {"300 K": [-0.14, -0.08, -0.02, 0.06], "600 K": [-0.35, -0.23, -0.11, 0.02], "900 K": [-0.59, -0.41, -0.23, -0.04]}, "conductivity_mass_in_electron_masses": {"300 K": [3.2, 3.2, 3.2, 3.5], "600 K": [3.6, 3.6, 3.6, 3.7], "900 K": [4.0, 4.0, 4.0, 4.1]}, "seebeck_mass_in_electron_masses": {"300 K": [5.7, 5.7, 5.9, 6.5], "600 K": [6.0, 6.0, 6.0, 5.9], "900 K": [5.4, 5.4, 5.4, 5.3]}, "highest_power_factor_over_relaxation_time_1e10_W_per_m_K2_s": {"300 K": 20, "600 K": 39, "900 K": 46}, "doping_at_that_power_factor_per_cm3": {"300 K": 1e+21, "600 K": 1e+21, "900 K": 1e+21}, "seebeck_coefficient_at_that_power_factor_microvolt_per_K": {"300 K": -157, "600 K": -225, "900 K": -259}, "gap_of_these_bands_eV": 3.84}, "ground_state": {"method": "r²SCAN", "program": "dft", "energy_above_hull_meV_per_atom": 41, "magnetic_order": "none"}, "notes_on_the_results": {"notes": ["The bands are r²SCAN's, corrected by a fit to HSE06's own levels at 50 k-points. Near the edges the fit misses a point that is left out of it by about 3 meV, on average.", "The bands have a gap of 3.84 eV, against a gap of 2.70 eV in r²SCAN with spin–orbit coupling.", "Within 0.3 eV of their bottom, the conduction bands have minima at the zone-boundary point k = (0.5, 0, 0) (one valley), at the zone-boundary point k = (0.5, 0, −0.5) (one valley, 0.07 eV higher), at Γ (one valley, 0.18 eV higher) and at Γ (one valley, 0.25 eV higher). Here k is in the reciprocal axes of the conventional cell. Valleys with a barrier of under 15 meV between them count as one.", "The highest power factor is sought among the dopings of 10¹⁷ to 10²¹ per cm³ that give the coefficient the carriers' own sign, and leave the Fermi level within 0.5 eV of the gap. At 300, 600 and 900 K it is still rising at one of those limits.", "The remaining notes are on the crystal's structure and ground state.", "The crystal lies 41 meV per atom above another structure of this formula, a measured one (COD 7206075) in space group I4_1/amd.", "Another structure of this formula, a measured one (COD 9001681) in space group P4_2/mnm, lies 27 meV per atom below the crystal."], "on_the_method": {"known_error": "In our only tests with gaps over 1 eV in r²SCAN, on three oxides and TiCoSb, whose gaps reach 2.2 eV, it fell short of all 14 measured coefficients, typically by a third."}}, "run_times": {"this_property": ["r²SCAN+SOC single point with band energies, 7 runs (12 atoms, 90 k-points): from 10 s (bands at 14 k-points) to 21 s (bands at 100 k-points) on 16 vCPUs (AMD EPYC), summing to 1.9 min.", "Gaussian-process model of a hybrid's correction to the bands, 3 runs: 2 s each on 4 vCPUs (AMD EPYC), summing to 6 s.", "HSE06+SOC single point with band energies, 2 runs (12 atoms, 36 k-points, light settings): 52 s (bands at 16 k-points) and 82 s (bands at 20 k-points) on 16 vCPUs (AMD EPYC).", "BoltzTraP2, band interpolation and Boltzmann transport (12 atoms, 12 bands, 464 irreducible k-points): 9 s on 4 vCPUs (AMD EPYC).", "BoltzTraP2, band interpolation and search for valleys (12 atoms, 12 bands, 464 irreducible k-points): 5 s on 4 vCPUs (AMD EPYC).", "Together these used 68 vCPU-minutes."]}}